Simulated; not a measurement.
{"formula": "FeSi", "space_group": "P2_13", "property": "sound speeds, the Debye temperature, and rough estimates of the thermal conductivity", "method": {"name": "Christoffel's equation for sound, starting from the crystal as relaxed in r²SCAN+rVV10", "program": "dft", "run_in": "r²SCAN+rVV10", "by_quantity": ["Debye temperature, longitudinal speed of sound, transverse speed of sound: r²SCAN+rVV10, from the elastic constants"], "in_general": "The elastic constants, from strained cells in the ground state's own method, give the speeds and the Debye temperature. Cahill's model gives the conductivity of a glass, and Slack's formula a rough one for the crystal, with no scattering calculated and the anharmonicity guessed from Poisson's ratio. In our test on 51 measured crystals, with r²SCAN's elastic constants, Slack's was typically off by a factor of 2.6, either way. The ground state's own program gives the stresses. Our own scripts fit the elastic constants to them, and apply the published formulas."}, "structure": {"cell": {"a": 4.435}, "sites": [["Fe", "4a", 0.1107, 0.1107, 0.1107], ["Si", "4a", 0.4052, 0.4052, 0.4052]], "relaxed_in": "r²SCAN+rVV10", "starting_structure": "a calculated one from the Materials Project"}, "values": {"longitudinal_sound_speed_of_a_polycrystal_in_km/s": 7.76, "shear_sound_speed_of_a_polycrystal_in_km/s": 4.64, "Debye_mean_of_the_sound_speeds_in_km/s": 5.13, "highest_sound_speed_in_any_direction_in_km/s": 7.82, "lowest_sound_speed_in_any_direction_in_km/s": 4.53, "acoustic_impedance_of_a_polycrystal_in_MRayl": 49.6, "Debye_temperature_from_the_elastic_constants_in_K": 689, "least_lattice_thermal_conductivity_at_300_K_by_Cahill's_model_in_W/(m_K)": 1.45, "lattice_thermal_conductivity_at_300_K_by_Slack's_formula_in_W/(m_K)": null}, "notes_on_the_results": {"notes": ["Sound, from the elastic constants by the DFT code's r²SCAN+rVV10: in a polycrystal 7.76 km/s lengthwise and 4.64 in shear, from a bulk modulus of 202 GPa, a shear modulus of 137 GPa and a density of 6.39 g/cm³. Its acoustic impedance is 49.6 MRayl.", "The three waves' speeds in km/s are 7.68, 4.71 and 4.71 along a. Over all directions they range from 4.53 to 7.82.", "Debye temperature: 689 K, from a mean speed of 5.13 km/s, which is over the single crystal's directions and weights the slowest waves most.", "Cahill's model gives 1.45 W/(m K) at 300 K for the conductivity that its lattice would have as a glass, which is roughly the least that it could have.", "In r²SCAN+rVV10 it is a metal, whose electrons carry and scatter heat, so Slack's estimate is left out."]}, "run_times": {"this_calculation": ["r²SCAN+rVV10 relaxation in a fixed cell for the elastic constants, 9 runs (16 atoms, 864 k-points, spin-polarised): from 5.0 min (2 steps) to 16 min (5 steps) on 16 vCPUs (AMD EPYC), summing to 96 min."]}}